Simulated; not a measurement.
{"formula": "Sr4MnAs4", "space_group": "P4_2/nmc", "property": "electric field gradients and quadrupole couplings", "method": {"name": "r²SCAN+rVV10", "program": "dft", "known_error": "In our tests on 74 crystals, none a known magnet or with a U, 83 quadrupole couplings lay typically 10% from the measured ones, but small ones can be far off, and in four salts with nearly degenerate d orbitals Fe's Mössbauer splittings were mostly 1.6 to 3 times too large."}, "notes": ["The gradients are for atoms at rest. Vzz is the tensor's principal value of largest size. A coupling is the size of eQVzz/h, for the isotope's tabulated quadrupole moment Q (Stone, IAEA, INDC(NDS)-0833, 2021).", "The gradients are those of the magnetic state, whose order, uneven filling of the orbitals or slight distortion can give a site a gradient or an asymmetry that the structure's symmetry forbids. Where it makes a site's atoms differ, the largest is given. An NQR line leaves out the hyperfine field of that order, which would split it.", "The remaining notes are on the crystal's structure and ground state.", "r²SCAN+rVV10 can give a metal moments that are too large, or that the real one lacks, and can choose the wrong order."], "caution": "Some of these results are doubtful; see the notes after them.", "values": {"sites": {"Sr": {"Vzz_1e21_V_per_m2": 2.44, "asymmetry": 0.02, "isotope": "87Sr", "quadrupole_coupling_size_MHz": 18.0, "highest_NQR_line_MHz": 3.0}, "Mn": {"Vzz_1e21_V_per_m2": 1.47, "asymmetry": 0.0, "isotope": "55Mn", "quadrupole_coupling_size_MHz": 11.7, "highest_NQR_line_MHz": 3.52}, "As": {"Vzz_1e21_V_per_m2": 3.88, "asymmetry": 0.31, "Vzz_axis": "at 18° to its shortest bond (to Mn)", "isotope": "75As", "quadrupole_coupling_size_MHz": 29.2, "highest_NQR_line_MHz": 14.8}}}, "structure": {"origin_choice": 2, "cell": {"a": 8.961, "c": 6.482}, "sites": [["Sr", "8g", 0.25, 0.0205, 0.5663], ["Mn", "2a", 0.75, 0.25, 0.75], ["As", "8g", 0.25, 0.5215, 0.0522]], "relaxed_in": "r²SCAN+rVV10", "starting_structure": "a calculated one from the Alexandria database"}, "ground_state": {"method": "r²SCAN+rVV10", "program": "dft", "energy_above_hull_meV_per_atom": 79, "magnetic_order": "ferromagnetic"}, "notes_on_the_results": {"notes": ["By Löwdin's projections, As's p orbital along the axis of Vzz holds 1.27 electrons, and the two across it 1.37 each on average. These counts move charge from anions to cations, so they compare only between sites with like neighbours, and to about 0.03 electron. In our tests an imbalance of under 0.2 electron followed the gradient poorly.", "At Sr and Mn, a coarser mesh of k-points may change the gradient by up to a quarter, or by 0.04 × 10²¹ V/m² where it is small."]}, "run_times": {"this_property": ["r²SCAN+rVV10 single point with electric field gradients, 2 runs (18 atoms, spin-polarised): 57 s (160 k-points) and 90 s (350 k-points) on 16 vCPUs (AMD EPYC).", "r²SCAN+rVV10 single point (18 atoms, 160 k-points, spin-polarised): 63 s on 16 vCPUs (AMD EPYC).", "Together these used 56 vCPU-minutes."]}}